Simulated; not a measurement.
{"formula": "AgZnGaTe3", "space_group": "Cm", "property": "orbital make-up of the electronic states", "method": {"name": "r²SCAN+rVV10, with Löwdin's projections of the states", "program": "our DFT code", "known_error": "In our tests on 61 crystals, our DFT code and VASP agreed within 0.05 eV on a centre and 1 point on a share nine times in ten, but another choice of orbitals often changes a share by 10 to 60% of itself, and typically moves a centre by 0.1 eV, or by 0.3 for an early metal's d and 0.7 for a metal's p."}, "notes": ["Our DFT code projects the states on free atoms' orbitals, made orthogonal by Löwdin's method, and our own script averages over energy, so counts and shares are approximate.", "A shell's centre is the mean energy of the middle 80% of its filled states, over all its element's atoms, and its marks are the means around their 10% and 90% points. Its count includes its share of the bonds, so a formally empty shell has one too.", "In our tests against measurement (in arXiv:1505.05245 and arXiv:2007.11150), r²SCAN put the d states of Zn and Cd 1.6 to 3.2 eV too high.", "Energies are from the valence-band top, and states are counted down to −12 eV, or −17 for Zn 3d, Ga 4s, Ga 4p, Te 5s and Te 5p. A shell may have gaps between its marks, so its centre is a mean and needn't be a level. Weight in a distant band can pull a mark far out, and the centre too.", "The shares of the highest filled and the lowest empty state are means over any states that are degenerate with them. Those within 0.3 eV can differ, since a flatter band nearby can outweigh that state.", "The rest of the states lies in shells that aren't named, such as most elements' outer s, or in no orbital, as between the atoms. Most metals' empty p shells aren't projected on, so their neighbours' counts and shares take in part of that weight.", "These states are calculated without spin–orbit coupling, which would split Te 5p.", "The remaining notes are on the crystal's structure and ground state.", "r²SCAN+rVV10 puts Cu's and Ag's filled d levels too high, so such a compound's gap is typically 0.6 to 1.1 eV too narrow, and can close.", "With spin–orbit coupling a gap in r²SCAN+rVV10 is usually too narrow, so it needn't be nearer the real one than the gap without."], "structure": {"cell": {"a": 14.477, "b": 4.325, "c": 6.267, "beta": 115.56}, "sites": [["Ag", "2a", 0, 0, 0], ["Zn", "2a", 0.333, 0, 0.3277], ["Ga", "2a", 0.6648, 0, 0.675], ["Te", "2a", 0.1721, 0, 0.4285], ["Te", "2a", 0.4974, 0, 0.7259], ["Te", "2a", 0.827, 0, 0.0823]], "relaxed_in": "r²SCAN+rVV10", "starting_structure": "a calculated one, made by putting other elements into a structure from the Materials Project or the Crystallography Open Database and relaxing it with the learned potential PET-OMat"}, "values": {"filled_shells": {"Ag 4d": {"electrons_per_atom": 9.9, "centre_eV": -4.15, "lower_mark_eV": -4.8, "upper_mark_eV": -2.4}, "Zn 3d": {"electrons_per_atom": 10.0, "centre_eV": -7.51, "lower_mark_eV": -7.6, "upper_mark_eV": -7.3}, "Ga 4s": {"electrons_per_atom": 1.2, "centre_eV": -7.64, "lower_mark_eV": -12.4, "upper_mark_eV": -4.6}, "Ga 4p": {"electrons_per_atom": 1.9, "centre_eV": null, "lower_mark_eV": null, "upper_mark_eV": -2.1}, "Te 5s": {"electrons_per_atom": 1.8, "centre_eV": -11.7, "lower_mark_eV": -12.5, "upper_mark_eV": -7.9}, "Te 5p": {"electrons_per_atom": 4.6, "centre_eV": -3.05, "lower_mark_eV": -5.9, "upper_mark_eV": -1.1}}, "shares_within_0.3_eV_of_the_valence_band_top_percent": {"Te 5p": 82, "Ag 4d": 13, "Ga 4p": 1, "Zn 3d": 1, "the rest": 3}, "shares_within_0.3_eV_of_the_conduction_band_bottom_percent": {"Te 5p": 33, "Ga 4s": 30, "Ga 4p": 13, "Te 5s": 11, "Ag 4d": 1, "the rest": 11}, "shares_of_the_highest_filled_state_percent": {"Te 5p": 84, "Ag 4d": 14, "Zn 3d": 1, "the rest": 2}, "shares_of_the_lowest_empty_state_percent": {"Ga 4s": 29, "Te 5s": 23, "Te 5p": 16, "Ga 4p": 7, "Ag 4d": 1, "the rest": 24}}, "ground_state": {"method": "r²SCAN+rVV10", "program": "our DFT code", "energy_above_hull_meV_per_atom": 17, "magnetic_order": "none"}, "notes_on_the_results": {"notes": ["Part of Ga 4p lies far down, among the s bands, which pull its lower mark down to −11.8 eV, and can pull its centre too, which comes out at −5.38 eV, so neither is given as a value."]}, "run_times": {"this_property": ["Our DFT code, r²SCAN+rVV10 single point with density of states (6 atoms, 245 k-points, 1,960-point k-mesh for the density of states): 62 s on 16 vCPUs (Intel Xeon)."]}}